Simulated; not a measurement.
{"formula": "Ag2In8Ga3", "space_group": "Cmmm", "property": "Bader charges", "method": {"name": "r²SCAN, with Bader's analysis of the density", "program": "our DFT code", "known_error": "In our tests on over 100 crystals, our DFT code's and VASP's mean charges of an element differed by 0.01 e in the median, and by about 0.3 e at most, in perchlorates, where our DFT code's match a calculation with all the electrons."}, "notes": ["Sites are numbered by element in the order of the structure's list, and are given only where an element's atoms differ by 0.05 e or more.", "A Bader charge is not an oxidation state: in a salt it's usually smaller, and in an alloy it also counts how the atoms share the space.", "Our own script averages the atoms' charges, and gives any maximum of the density on a bond between two like atoms of a non-metal or metalloid to those atoms.", "Electrons between the atoms, as in an electride, count as an atom's unless the density has a maximum there."], "values": {"mean_charges_e": {"Ag": -0.5, "In": 0.2, "Ga": -0.21}, "charges_of_unlike_sites_e": {"Ga1": -0.05, "Ga2": -0.29}, "mean_basin_volumes_Å3": {"Ag": 22.6, "In": 25.5, "Ga": 21.0}}, "structure": {"cell": {"a": 9.756, "b": 13.491, "c": 4.744}, "sites": [["Ag", "4i", 0, 0.2571, 0], ["In", "4j", 0, 0.1372, 0.5], ["In", "4j", 0, 0.3811, 0.5], ["In", "8p", 0.2458, 0.3695, 0], ["Ga", "2a", 0, 0, 0], ["Ga", "4h", 0.2463, 0, 0.5]], "relaxed_in": "r²SCAN", "starting_structure": "a calculated one from the Alexandria database"}, "ground_state": {"method": "r²SCAN", "program": "our DFT code", "energy_above_hull_meV_per_atom": 59, "magnetic_order": "none"}, "notes_on_the_results": {"notes": ["The remaining notes are on the crystal's structure and ground state.", "The crystal's relaxation began in space group P2/m with 13 atoms in the primitive cell, and ended within 0.03 Å of the higher symmetry of space group Cmmm."]}, "run_times": {"this_property": ["Our DFT code, r²SCAN single point with Bader charges (13 atoms, 288 k-points): 27 s on 16 vCPUs (Intel Xeon)."]}}